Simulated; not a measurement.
{"reaction": "Ta(NtBu)(NH2)3 → Ta(NtBu)(NH2)2 + NH2", "what": "Loss of NH2 from triamido(tert-butylimido)tantalum as a radical, in the gas", "ligands": {"NtBu": "tert-butylimido", "NH2": "amido"}, "about": "Each species is calculated as one uncharged molecule in vacuum, in its lowest form found, whatever its form in a real solid, liquid or vapour. Molecules are chosen to fill series, and some have never been made.", "series": ["Loss of NH2 from M(NtBu)(NH2)3 as a radical, in the gas", "Loss of X from Ta(NtBu)X3 as a radical, in the gas", "Loss of NH2 from Ta(NH2)3Z (Z doubly bound) as a radical, in the gas"], "method": {"program": "The DFT code, in Gaussian basis sets, with all electrons and scalar relativity (X2C).", "structures": "Shapes, conformers and spins were searched with the learned potential OrbMol-v2. The lowest few of each spin were then relaxed in PBE0-D3(BJ), which also gave the harmonic vibrations. That used x2c-TZVPPall on C and H, and the energies' basis on other atoms.", "energies": "Single points on those structures, each with a search for lower electronic states, in x2c-TZVPPall (quadruple zeta from K on) with added diffuse functions, and with no counterpoise correction. Open shells are unrestricted, and so is a singlet where that lowers it. Each species has the spin that is lowest in ωB97M-V, which is the main method. ωB97M(2) is a double hybrid. Its second-order term can fail badly for a partly filled d shell, above all in the first row.", "CCSD(T)": "On restricted Hartree–Fock orbitals, in x2c-TZVPPall, plus MP2's change on going to x2c-QZVPPall with added diffuse functions. Hf to Hg instead have cc-pwCVTZ-PP and cc-pwCVQZ-PP, with core potentials. The valence is correlated, with any shells just under it, and the rest is frozen. It isn't extrapolated to a complete basis.", "thermal_terms": "An ideal gas at 1 bar, of rigid rotors with PBE0-D3(BJ)'s unscaled harmonic vibrations. The entropy of modes under about 100 cm⁻¹ is damped by Grimme's formula. Only one conformer counts, so entropies and free energies of floppy molecules are rough. All the methods share these terms, and the spin–orbit shift.", "charges_and_bond_orders": "Intrinsic charges and spin populations come from the DFT code's own form of intrinsic atomic orbitals, and bond orders are Wiberg–Mayer indices in similar orbitals.", "spin_orbit_coupling": "Its shift is that of self-consistent two-component PBE0, in a triple-zeta basis with spin–orbit core potentials on heavy atoms. A light degenerate radical has its first-order lowering instead, and a free F, Cl or Br atom has its hydride's shift plus that lowering (an atom's from the DFT code's built-in PBE atom)."}, "check_against_measurements": "This reaction counts as unchecked, as the check had too few cases like it. On 30 measured transition metals' bond enthalpies (nearly all to F, Cl or methyl, and none of them to Zr or Hf), ωB97M-V is off by a mean of 18 kJ/mol (4.8%), and passes the marks that were set beforehand.", "check_of_the_search": "Of 139 random reactions that were searched again, with 2.5 times the effort and other random starts, 0 of 263 species and 2 of 32 saddles came out over 4 kJ/mol lower. The largest fall in a barrier was 41 kJ/mol (13%). The reaction enthalpies moved by a mean of 0.1 kJ/mol (0.04%). That leaves out 1 whose repeat hadn't ended.", "products_less_reactants": {"enthalpy_at_298_K_kJ_per_mol": {"ωB97M-V": 427.1, "PBE0-D3(BJ)": 417.9, "r²SCAN-D4": 411.4, "ωB97M(2)": 430.9, "CCSD(T)": 423.9}, "agreement": "The 5 values agree on its sign. They span 20 kJ/mol, or 5% of ωB97M-V's.", "its_parts_kJ_per_mol": {"ωB97M-V electronic energy": 439.7, "spin–orbit shift": -0.3, "PBE0-D3(BJ) zero-point energy": -16.5, "heating to 298 K": 4.2}, "PBE0-D3(BJ)_entropy_at_298_K_J_per_mol_K": 175, "ωB97M-V_Gibbs_energy_at_1_bar_kJ_per_mol": {"298 K": 375, "500 K": 340, "700 K": 307}, "D3(BJ)_dispersion's_part_of_PBE0's_value_kJ_per_mol": 8.4}, "the_broken_bond_in_PBE0-D3(BJ)": {"ligand": "NH2", "distances_Å": {"Ta–N": 1.991}, "bond_order": 0.99, "relaxed_force_constant_N_per_m": 342, "ligand's_intrinsic_charge_e": -0.35, "ligand's_Bader_charge_e": -0.58, "electronic_energy_to_part_the_unrelaxed_fragments_kJ_per_mol": 457, "their_relaxation_afterwards_kJ_per_mol": {"the rest": -25, "the ligand": -3}}, "ceilings_on_the_rate": {"method": "A rough ceiling, as no path was searched: the equilibrium constant, times the rate at which the two products would rejoin if every collision of hard spheres 5 Å across did so, and at most kT/h. A barrier to rejoining, a change of spin or the need to line up makes the real rate lower, perhaps by powers of ten. It's the forward rate alone, in the high-pressure limit, so a small molecule at a reactor's pressure can be far slower, and a surface far faster. The rates aren't checked against measurements, and an error of 10 kJ/mol changes one 8-fold at 300 °C. The methods share their entropies, whose error can be tenfold too, and isn't in the spread.", "200 °C": {"log10_of_the_rate_per_s": {"ωB97M-V": -28.1, "PBE0-D3(BJ)": -27.1, "r²SCAN-D4": -26.4, "ωB97M(2)": -28.5, "CCSD(T)": -27.7}, "spread_across_methods_in_powers_of_ten": 2.2, "in_ωB97M-V": {"set_by": "the products' parting", "ΔH_kJ_per_mol": 426, "log10_of_the_prefactor_of_exp(−ΔH/RT)_per_s": 18.9}}, "300 °C": {"log10_of_the_rate_per_s": {"ωB97M-V": -19.9, "PBE0-D3(BJ)": -19.1, "r²SCAN-D4": -18.5, "ωB97M(2)": -20.3, "CCSD(T)": -19.7}, "spread_across_methods_in_powers_of_ten": 1.8, "in_ωB97M-V": {"set_by": "the products' parting", "ΔH_kJ_per_mol": 425, "log10_of_the_prefactor_of_exp(−ΔH/RT)_per_s": 18.7}}, "400 °C": {"log10_of_the_rate_per_s": {"ωB97M-V": -14.2, "PBE0-D3(BJ)": -13.5, "r²SCAN-D4": -13.0, "ωB97M(2)": -14.5, "CCSD(T)": -14.0}, "spread_across_methods_in_powers_of_ten": 1.5, "in_ωB97M-V": {"set_by": "the products' parting", "ΔH_kJ_per_mol": 423, "log10_of_the_prefactor_of_exp(−ΔH/RT)_per_s": 18.6}}}, "species": [{"species": "Ta(NtBu)(NH2)3", "name": "triamido(tert-butylimido)tantalum", "formula": "C4H15N4Ta", "spin": "singlet", "starts_relaxed": {"by the learned potential": 40, "by DFT, until clearly higher": 3}, "in_PBE0-D3(BJ)": {"bonds_to_the_centre": [{"ligand": "NtBu", "count": 1, "distances_Å": {"Ta–N": 1.761}, "bond_order": 2.07, "relaxed_force_constant_N_per_m": 742, "ligand's_intrinsic_charge_e": -0.41}, {"ligand": "NH2", "count": 3, "distances_Å": {"Ta–N": 1.991}, "bond_order": 0.99, "relaxed_force_constant_N_per_m": 342, "ligand's_intrinsic_charge_e": -0.35}], "angles_degrees": {"N–Ta–N": [108, 111]}, "centre's_charge_e": {"intrinsic": 1.47, "Bader": 2.61}, "dipole_moment_D": 1.48, "highest_filled_level_eV": -6.67, "orbital_gap_eV": 6.22, "zero_point_energy_kJ_per_mol": 528.7, "entropy_at_298_K_J_per_mol_K": 492, "strongest_harmonic_infrared_bands_[cm⁻¹,km/mol]": [[448, 322], [653, 259], [1355, 375], [1549, 141], [3129, 123]], "atoms_Å": "Ta 0.000 0.000 0.000; C 2.106 -1.562 -2.974; C 2.282 -0.246 -2.218; C 3.649 -0.219 -1.535; C 2.165 0.928 -3.189; N 1.258 -0.134 -1.225; H 2.871 -1.673 -3.746; H 1.125 -1.596 -3.450; H 2.183 -2.405 -2.285; H 4.454 -0.308 -2.268; H 3.732 -1.045 -0.826; H 3.779 0.717 -0.988; H 2.270 1.873 -2.653; H 1.190 0.917 -3.679; H 2.940 0.877 -3.958; N -1.154 -1.617 -0.129; H -0.941 -2.455 -0.646; H -2.114 -1.653 0.182; N -1.044 1.653 -0.375; H -0.999 2.201 -1.219; H -1.576 2.156 0.320; N 0.887 0.103 1.780; H 0.444 -0.157 2.649; H 1.869 0.259 1.941"}}, {"species": "Ta(NtBu)(NH2)2", "name": "diamido(tert-butylimido)tantalum", "formula": "C4H13N3Ta", "spin": "doublet", "⟨S²⟩_in_ωB97M-V": 0.754, "starts_relaxed": {"by the learned potential": 32, "by DFT, until clearly higher": 2}, "in_PBE0-D3(BJ)": {"bonds_to_the_centre": [{"ligand": "NtBu", "count": 1, "distances_Å": {"Ta–N": 1.76}, "bond_order": 2.09, "relaxed_force_constant_N_per_m": 759, "ligand's_intrinsic_charge_e": -0.42}, {"ligand": "NH2", "count": 2, "distances_Å": {"Ta–N": 1.989}, "bond_order": 1.02, "relaxed_force_constant_N_per_m": 340, "ligand's_intrinsic_charge_e": -0.35}], "angles_degrees": {"N–Ta–N": [114, 132]}, "centre's_charge_e": {"intrinsic": 1.13, "Bader": 2.07}, "centre's_intrinsic_spin_population": 1.12, "dipole_moment_D": 2.03, "highest_filled_level_eV": -5.11, "orbital_gap_eV": 3.59, "zero_point_energy_kJ_per_mol": 461.8, "entropy_at_298_K_J_per_mol_K": 472, "strongest_harmonic_infrared_bands_[cm⁻¹,km/mol]": [[530, 186], [656, 217], [1349, 360], [1547, 111], [3129, 156]], "atoms_Å": "Ta 0.000 0.000 0.000; C 3.702 1.125 -0.854; C 2.481 1.954 -0.457; C 2.769 2.708 0.841; C 2.147 2.947 -1.569; N 1.366 1.077 -0.264; H 3.505 0.580 -1.779; H 3.937 0.400 -0.074; H 4.572 1.768 -1.006; H 1.897 3.293 1.137; H 3.618 3.386 0.719; H 3.000 2.004 1.642; H 1.937 2.417 -2.499; H 2.980 3.633 -1.738; H 1.264 3.530 -1.301; N -0.685 0.009 1.867; H -0.321 0.565 2.627; H -1.456 -0.545 2.217; N -0.535 -1.033 -1.613; H -1.288 -1.706 -1.655; H -0.100 -0.983 -2.523"}}, {"species": "NH2", "name": "aminyl radical", "formula": "H2N", "smiles": "[NH2]", "spin": "doublet", "⟨S²⟩_in_ωB97M-V": 0.753}], "run_times": ["search over shapes, conformers and spins, with the learned potential OrbMol-v2, 3 runs (3 to 24 atoms): 13 to 287 s each on 4 vCPUs (AMD EPYC).", "PBE0-D3(BJ) relaxations and vibrations, in the DFT code (24 atoms): 587 s on 16 vCPUs (AMD EPYC).", "single points in four functionals, with PBE0's charges and bond orders, in the DFT code (24 atoms): 138 s on 16 vCPUs (AMD EPYC).", "PBE0-D3(BJ) relaxations and vibrations, in the DFT code (21 atoms): 876 s on 8 vCPUs (AMD EPYC).", "single points in four functionals, with PBE0's charges and bond orders, in the DFT code (21 atoms): 372 s on 8 vCPUs (AMD EPYC).", "PBE0-D3(BJ) relaxations and vibrations, in the DFT code (3 atoms): 11 s on 4 vCPUs (AMD EPYC).", "single points in four functionals, with PBE0's charges and bond orders, in the DFT code (3 atoms): 13 s on 4 vCPUs (AMD EPYC).", "PBE0 single points without and with spin–orbit coupling, in the DFT code, 2 runs (21 to 24 atoms): 18 to 115 s each on 8 vCPUs (AMD EPYC).", "CCSD(T) in a triple-zeta basis, and MP2 in a quadruple-zeta one, in the DFT code, 2 runs (21 to 24 atoms): 37 to 79 s each on one H200.", "PBE0 single points without and with spin–orbit coupling, in the DFT code (3 atoms): 6 s on 4 vCPUs (AMD EPYC).", "CCSD(T) in a triple-zeta basis, and MP2 in a quadruple-zeta one, in the DFT code (3 atoms): 6 s on 4 vCPUs (AMD EPYC).", "PBE0-D3(BJ) single points of the two unrelaxed fragments, in the DFT code (21 atoms): 36 s on 8 vCPUs (AMD EPYC)."]}